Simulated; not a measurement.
{"formula": "Ca5In", "space_group": "P4/mmm", "property": "plasma frequency and Fermi velocity", "method": {"name": "r²SCAN", "program": "The DFT code and BoltzTraP2 26.3.1", "known_error": "In our tests on 28 metals, its plasma frequencies missed the measured ones by 13% in the median and were mostly too high, most of all in the magnets Fe and FeSn, at 1.7 and 2.6 times the measured."}, "notes": ["BoltzTraP2 interpolated the bands from 255 irreducible k-points. The sums over the Fermi surface are at 300 K, without spin–orbit coupling. The plasma frequency is Drude's, unscreened. All electrons are taken to have one mean free path λ, which isn't calculated. Correlations that make electrons heavier are left out."], "structure": {"cell": {"a": 3.925, "c": 14.827}, "sites": [["Ca", "1a", 0, 0, 0], ["Ca", "2g", 0, 0, 0.3765], ["Ca", "2h", 0.5, 0.5, 0.186], ["In", "1d", 0.5, 0.5, 0.5]], "relaxed_in": "r²SCAN", "starting_structure": "a calculated one from the Alexandria database"}, "values": {"plasma_frequency_eV": 3.52, "rms_fermi_velocity_1e5_m_per_s": 5.11, "resistivity_times_mean_free_path_1e-16_ohm_m2": 22.2, "lowest_plasma_frequency_eV": 3.44, "highest_plasma_frequency_eV": 3.56, "resistivity_times_mean_free_path_along_best_axis_1e-16_ohm_m2": 21.0, "resistivity_times_mean_free_path_along_worst_axis_1e-16_ohm_m2": 22.9}, "ground_state": {"method": "r²SCAN", "program": "dft", "energy_above_hull_meV_per_atom": 59, "magnetic_order": "none"}, "notes_on_the_results": {"notes": ["The plasma frequency is 3.56 eV in the ab plane and 3.44 along c, with a root mean square of 3.52. On their own k-mesh, these sums have 0.69 states per eV and atom at the Fermi level.", "The resistivity times λ is 22.9 × 10⁻¹⁶ Ω m² in the ab plane and 21.0 along c, with a harmonic mean of 22.2."]}, "run_times": {"this_property": ["r²SCAN single point with band energies, 2 runs (6 atoms, 196 k-points): 14 s (bands at 45 k-points) and 14 s (bands at 98 k-points) on 4 vCPUs (AMD EPYC).", "r²SCAN single point with band energies, 3 runs (6 atoms, 196 k-points): from 9 s to 9 s (both of those: bands at 320 k-points) on 16 vCPUs (AMD EPYC), summing to 27 s.", "BoltzTraP2, band interpolation and Boltzmann transport, 3 runs (6 atoms): from 4 s (5 bands, 45 irreducible k-points) to 5 s (6 bands, 98 irreducible k-points) on 4 vCPUs (AMD EPYC), summing to 13 s.", "Together these used 9.9 vCPU-minutes."]}}